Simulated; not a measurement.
{"formula": "MnCoP", "space_group": "Pnma", "property": "vacancy", "of": {"defect": "P vacancy", "charge": 0}, "method": {"name": "r²SCAN supercell, relaxed in a fixed cell", "program": "dft", "known_error": "In 25 pure metals the vacancy's energy was 0.3 eV from the measured one on average and up to 1.1 eV off; no alloy or metallic compound was checked, and of magnetic compounds only two oxides, whose O vacancies were 0.3 and 0.9 eV too high."}, "notes": ["It is in a ferromagnetic supercell of 72 atoms that repeats every 9.5 Å.", "In the compound the chemical potential of P is at most its element's, and wherever it is lower, the vacancy costs less by as much.", "The remaining notes are on the crystal's structure and ground state.", "r²SCAN can give a metal moments that are too large, or that the real one lacks, and can choose the wrong order.", "r²SCAN's large moments on Mn made several metals' volumes over 5% too large in our tests."], "structure": {"cell": {"a": 5.926, "b": 3.45, "c": 6.631}, "sites": [["Mn", "4c", 0.0263, 0.25, 0.1683], ["Co", "4c", 0.1413, 0.25, 0.5659], ["P", "4c", 0.269, 0.25, 0.8748]], "relaxed_in": "r²SCAN", "starting_structure": "a measured one from the Crystallography Open Database"}, "values": {"formation_energy_with_its_atom_put_in_its_element_eV": 3.6, "the_same_with_no_atom_moved_eV": 3.96, "element_as": "black P (space group Cmce; measured enthalpies usually start from red P or else from white P, which lies higher)", "change_of_net_moment_muB": 4.6}, "ground_state": {"method": "r²SCAN", "program": "dft", "energy_above_hull_meV_per_atom": 0, "magnetic_order": "ferromagnetic"}, "notes_on_the_results": {"notes": ["Relaxing moves the nearest atoms: 4 Co by between 0.15 Å inwards and 0.10 Å outwards; 5 Mn by between 0.19 Å inwards and 0.03 Å outwards.", "A learned potential (PET-OMat) gave DFT its first guess, and found no other low minimum by pushing the atoms around this vacancy."]}, "run_times": {"this_property": ["The learned potential PET-OMat, relaxations of a supercell with a vacancy (71 atoms, 1 defect position): 26 s on 16 vCPUs (AMD EPYC).", "r²SCAN relaxation in a fixed cell, 2 runs (24 k-points, spin-polarised): 5.9 min (71 atoms, 6 steps) and 6.7 min (72 atoms, 4 steps) on 16 vCPUs (Intel Xeon).", "r²SCAN single point, 3 runs (spin-polarised): from 89 s (12 atoms, 1,152 k-points) to 24 min (71 atoms, 192 k-points) on 16 vCPUs, summing to 29 min.", "r²SCAN single point (12 atoms, 144 k-points, spin-polarised): 25 s on 4 vCPUs (Intel Xeon).", "Together these used 11 vCPU-hours.", "Its runs, timed or not, include those on the perfect crystal, but not any shared ones behind its element's energy."]}}